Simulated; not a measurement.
{"formula": "Dy2Zn17", "space_group": "P6_3/mmc", "property": "plasma frequency and Fermi velocity", "method": {"name": "r²SCAN", "program": "Our DFT code and BoltzTraP2 26.3.1", "known_error": "In our tests on 28 metals, its plasma frequencies missed the measured ones by 13% in the median and were mostly too high, most of all in the magnets Fe and FeSn, at 1.7 and 2.6 times the measured."}, "notes": ["BoltzTraP2 interpolated the bands from 3718 irreducible k-points. The sums over the Fermi surface are at 300 K, without spin–orbit coupling. The plasma frequency is Drude's, unscreened. All electrons are taken to have one mean free path λ, which isn't calculated. Correlations that make electrons heavier are left out.", "The remaining notes are on the crystal's structure and ground state.", "Dy is calculated as trivalent, with its 4f electrons held in the core, so their moment and levels are left out. Its PAW file is pslibrary's, regenerated with an added f projector that was set by agreement with VASP."], "values": {"plasma_frequency_eV": 4.04, "rms_fermi_velocity_1e5_m_per_s": 6.49, "resistivity_times_mean_free_path_1e-16_ohm_m2": 21.1, "lowest_plasma_frequency_eV": 3.96, "highest_plasma_frequency_eV": 4.19, "resistivity_times_mean_free_path_along_best_axis_1e-16_ohm_m2": 19.9, "resistivity_times_mean_free_path_along_worst_axis_1e-16_ohm_m2": 21.7}, "structure": {"cell": {"a": 8.845, "c": 8.627}, "sites": [["Dy", "2b", 0, 0, 0.25], ["Dy", "2c", "1/3", "2/3", 0.25], ["Zn", "4f", "1/3", "2/3", 0.6012], ["Zn", "6g", 0.5, 0, 0], ["Zn", "12j", 0.3684, 0.0392, 0.25], ["Zn", "12k", 0.1621, 0.3242, 0.02]], "relaxed_in": "r²SCAN", "starting_structure": "a calculated one from the Materials Project"}, "ground_state": {"method": "r²SCAN", "program": "our DFT code", "energy_above_hull_meV_per_atom": 0, "magnetic_order_without_4f_moments": "none"}, "notes_on_the_results": {"notes": ["The plasma frequency is 3.96 eV in the ab plane and 4.19 along c, with a root mean square of 4.04. On their own k-mesh, these sums have 0.23 states per eV and atom at the Fermi level.", "The resistivity times λ is 21.7 × 10⁻¹⁶ Ω m² in the ab plane and 19.9 along c, with a harmonic mean of 21.1."]}, "run_times": {"this_property": ["Our DFT code, r²SCAN single point with band energies, 16 runs (38 atoms, 5×5×5 k-mesh): from 23 s (bands at 50 k-points) to 9.3 min (bands at 1,239 k-points) on 16 vCPUs, summing to 63 min.", "BoltzTraP2, band interpolation and Boltzmann transport, 6 runs (38 atoms, 9 bands): from 3 s (24 irreducible k-points) to 20 s (1,360 irreducible k-points) on 4 vCPUs (Intel Xeon), summing to 46 s.", "BoltzTraP2, band interpolation and Boltzmann transport (38 atoms, 9 bands, 3,718 irreducible k-points): 95 s on 32 vCPUs (Intel Xeon).", "Together these used 18 vCPU-hours."]}}